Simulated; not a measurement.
{"material": "amorphous Ta₂Ti₂O₉ on monolayer MoS₂", "family": "amorphous insulators on monolayer channels", "design": {"channel": "MoS2", "host": "Ta", "guest": "Ti", "share": 0.5, "nitrogen": 0}, "what": "one periodic stack of amorphous Ta₂Ti₂O₉ and monolayer MoS₂, with two interfaces", "formula": "Mo12Ta18Ti18H8O85S24", "method": "A stack is periodic, with one perfect trigonal prismatic sheet of 12 formula units between the two faces of a film of the insulator. The film was melted and quenched alone by the learned potential PET-MAD, with every mass set to 25 u, and four hydrogens on each face, which extra anions balance (two H₂O in an oxide). Restraints kept it within 21 Å, the anions apart, and each hydrogen on an anion near its face. That potential, with D3's dispersion, laid the sheet on the film and set the stack's height. Then r²SCAN+rVV10 relaxed its atoms for up to about eight steps at Γ, and r²SCAN at one other k-point lined up the sheet and the film's middle by the potentials at their atoms. The insulator's edges are medians over 6 cells of the glass alone, which PET-MAD quenched and r²SCAN relaxed. They are from PBE0 with 1/ε∞ of exact exchange, in one snapshot of PET-MAD's zero-point and 300 K vibrations. The sheet is cut from the 2H crystal, as r²SCAN+rVV10 relaxes that. Its edges are the free sheet's in HSE06, each moved as spin–orbit coupling moves r²SCAN's. The code is our DFT code, but for the crystal, the spin–orbit shifts and the glass's ε∞, which are VASP's.", "check_against_measurements": {"summary": "This method failed its check, against 20 barriers for holes by photoemission on MoS₂ and WS₂ of one or more layers. A change of insulator was 1.31 eV off (root mean square), where 0.5 was allowed and predicting no change gives 1.28. The values were 1.0 eV off, and the worst, one each of TiO₂ and ZnO, 2.5 eV. Three changes of channel on silica were 0.95 eV off, against 0.57. Six conduction edges by internal photoemission were from 0.4 eV too low to 1.4 eV too high. These figures are from before hydrogen was tethered to the anions in the melt. The channel's gap, which the barrier for electrons subtracts, is unchecked, as are the density, the permittivity and the bonds.", "properties": {}}, "caveats": ["The barriers rest on the dipoles of the film's faces, which the potential and the assumed amount of hydrogen set, and the standard errors leave that out. The potential feels no long-range field, and nothing keeps a film unpolarised. So a stack's barriers are for the film's middle, between faces whose own can differ by 2 eV. An insulator that is grown on a sheet may meet it quite differently, and its screening of the sheet's gap isn't included.", "A stack has a gap if r²SCAN gives it over 0.3 eV at its one k-point. The others are averaged in, and the mean is unsound if they are the majority.", "By our own rule, a cell is partly crystallised if its cations' strongest Bragg peak is over half a perfect crystal's. Glassy ones have 0.15 to 0.4 of it, and some lie between.", "The hybrid's gaps of these glasses can miss those of real films by about 2 eV either way. Silica's is 9.9 eV against a measured 8.9 (Afanas'ev and Stesmans, 2000).", "The quick quench leaves defects in some films, such as molecules of water, or silicon with under four anions."], "against_photoemission": "This very pair wasn't compared. In the check's TiO₂ on monolayer MoS₂, the barrier for holes is within 0.1 eV of one group's measured value. In the check's TiO₂ on multilayer MoS₂, the barrier for holes is 2.49 eV above one group's measured value. Those two groups' measurements conflict by about 2.5 eV, once the calculated change with thickness is allowed for. This design may miss by another amount.", "this_stack": {"electron_barrier_ev": 0.891, "hole_barrier_ev": 2.171, "r2scan_gap_at_one_k_point_ev": 2.093}, "mean_of_all_stacks": {"electron_barrier_ev": 0.649, "hole_barrier_ev": 2.414, "percent_with_a_gap": 100.0}, "partly_crystallised": false, "strongest_bragg_peak_of_the_cations": 0.286, "closest_pair_across_without_hydrogen": {"atoms": "S–O", "angstrom": 2.89}, "hydrogens_on_no_anion": 0, "oxygens_with_two_or_more_hydrogens": 1, "quench_ps": 14.7, "structure_from_learned_potential": {"lattice_angstrom": [[11.0, 0.0, 0.0], [-5.5, 9.526, 0.0], [0.0, 0.0, 27.222]], "sites_fractional": [["Mo", 0.1722, 0.6831, 0.0561], ["S", 0.8388, 0.3486, 0.9986], ["S", 0.8395, 0.3501, 0.1129], ["Mo", 0.3392, 0.0167, 0.0561], ["S", 0.0064, 0.6831, 0.9987], ["S", 0.005, 0.6824, 0.113], ["Mo", 0.1724, 0.1836, 0.0556], ["S", 0.8414, 0.85, 0.9989], ["S", 0.8394, 0.8503, 0.1124], ["Mo", 0.3383, 0.5159, 0.0556], ["S", 0.0057, 0.1829, 0.9986], ["S", 0.0056, 0.183, 0.1128], ["Mo", 0.5056, 0.8508, 0.0558], ["S", 0.172, 0.5164, 0.9987], ["S", 0.1726, 0.5162, 0.1129], ["Mo", 0.5057, 0.3496, 0.0552], ["S", 0.1727, 0.0166, 0.9989], ["S", 0.1723, 0.0173, 0.1129], ["Mo", 0.674, 0.683, 0.0552], ["S", 0.3385, 0.3505, 0.9986], ["S", 0.3396, 0.3506, 0.1126], ["Mo", 0.8392, 0.0163, 0.0556], ["S", 0.5059, 0.6841, 0.9991], ["S", 0.5066, 0.6834, 0.1121], ["Mo", 0.6727, 0.1829, 0.0562], ["S", 0.3387, 0.8507, 0.9991], ["S", 0.3391, 0.8502, 0.1131], ["Mo", 0.8394, 0.5156, 0.0555], ["S", 0.5061, 0.1824, 0.9988], ["S", 0.5059, 0.1842, 0.1129], ["Mo", 0.0062, 0.8493, 0.056], ["S", 0.6735, 0.516, 0.9982], ["S", 0.6724, 0.5153, 0.112], ["Mo", 0.0055, 0.3491, 0.0558], ["S", 0.6717, 0.017, 0.9993], ["S", 0.6723, 0.0158, 0.113], ["O", 0.2265, 0.6435, 0.5185], ["Ti", 0.7173, 0.5701, 0.4311], ["O", 0.3099, 0.689, 0.7846], ["Ti", 0.8191, 0.8058, 0.3658], ["Ta", 0.2232, 0.0144, 0.5812], ["O", 0.8534, 0.3925, 0.6367], ["Ti", 0.2976, 0.3153, 0.5457], ["O", 0.4353, 0.1968, 0.454], ["O", 0.5355, 0.7898, 0.7188], ["O", 0.7774, 0.049, 0.698], ["Ti", 0.7226, 0.6044, 0.2583], ["Ta", 0.4467, 0.6501, 0.7644], ["O", 0.0372, 0.6235, 0.7867], ["O", 0.1035, 0.5727, 0.2298], ["Ta", 0.3955, 0.9385, 0.661], ["O", 0.6673, 0.3715, 0.5703], ["O", 0.5904, 0.1165, 0.8203], ["O", 0.9711, 0.2278, 0.595], ["O", 0.6241, 0.47, 0.652], ["O", 0.6265, 0.3252, 0.3443], ["O", 0.4002, 0.236, 0.791], ["O", 0.1221, 0.2122, 0.7724], ["O", 0.3487, 0.184, 0.3548], ["O", 0.8852, 0.6469, 0.6676], ["O", 0.5524, 0.488, 0.3951], ["Ta", 0.5717, 0.6088, 0.5643], ["O", 0.591, 0.7494, 0.5244], ["O", 0.0727, 0.706, 0.3353], ["Ti", 0.9175, 0.0551, 0.5677], ["O", 0.3208, 0.4888, 0.719], ["Ti", 0.7502, 0.5865, 0.7196], ["O", 0.0166, 0.0399, 0.6967], ["Ti", 0.9563, 0.1447, 0.7281], ["Ti", 0.7971, 0.5075, 0.6126], ["O", 0.5627, 0.5561, 0.7302], ["O", 0.2181, 0.3831, 0.5078], ["O", 0.7432, 0.9154, 0.3627], ["Ti", 0.3093, 0.5647, 0.3552], ["O", 0.3759, 0.1819, 0.5456], ["O", 0.5236, 0.5444, 0.8995], ["O", 0.8976, 0.9018, 0.5202], ["O", 0.7329, 0.7492, 0.4354], ["O", 0.7495, 0.4408, 0.7493], ["O", 0.9679, 0.6228, 0.5701], ["O", 0.4924, 0.4461, 0.5212], ["O", 0.8571, 0.1226, 0.7889], ["O", 0.6945, 0.6796, 0.2031], ["O", 0.6667, 0.0623, 0.3157], ["Ta", 0.0525, 0.7473, 0.4025], ["Ta", 0.7823, 0.1872, 0.8342], ["Ti", 0.1548, 0.6712, 0.5754], ["O", 0.4644, 0.0522, 0.7205], ["O", 0.268, 0.5088, 0.4194], ["O", 0.3842, 0.7425, 0.8948], ["Ti", 0.9483, 0.7656, 0.5281], ["Ta", 0.4764, 0.3738, 0.3392], ["O", 0.8818, 0.3621, 0.3091], ["O", 0.5859, 0.8953, 0.4394], ["O", 0.9704, 0.358, 0.4899], ["O", 0.8646, 0.0689, 0.4458], ["Ta", 0.5451, 0.723, 0.8862], ["Ti", 0.9781, 0.8624, 0.6806], ["O", 0.1376, 0.1325, 0.5662], ["O", 0.8015, 0.252, 0.4094], ["O", 0.829, 0.6835, 0.7768], ["Ta", 0.0108, 0.5513, 0.2912], ["Ta", 0.7315, 0.8984, 0.4754], ["O", 0.3536, 0.0758, 0.6354], ["O", 0.8726, 0.3776, 0.8326], ["O", 0.0541, 0.9051, 0.6183], ["O", 0.7693, 0.735, 0.3035], ["O", 0.8049, 0.9305, 0.6112], ["O", 0.1428, 0.8773, 0.5296], ["O", 0.9316, 0.7036, 0.467], ["O", 0.0843, 0.5997, 0.4294], ["O", 0.4402, 0.7532, 0.3492], ["O", 0.7554, 0.648, 0.5665], ["O", 0.8065, 0.1313, 0.8962], ["Ti", 0.0015, 0.3654, 0.6369], ["O", 0.5491, 0.668, 0.6308], ["Ta", 0.303, 0.3186, 0.7572], ["O", 0.3865, 0.4623, 0.8089], ["O", 0.3713, 0.4313, 0.601], ["O", 0.2937, 0.9308, 0.802], ["O", 0.5259, 0.0632, 0.3846], ["Ta", 0.8422, 0.5409, 0.8125], ["Ti", 0.5801, 0.9197, 0.3692], ["O", 0.7823, 0.7934, 0.6952], ["Ti", 0.445, 0.0944, 0.7822], ["Ta", 0.6817, 0.8787, 0.6672], ["O", 0.2309, 0.9004, 0.4159], ["O", 0.7012, 0.4348, 0.4713], ["Ti", 0.3783, 0.0821, 0.4034], ["Ta", 0.7249, 0.232, 0.3473], ["O", 0.6495, 0.4329, 0.841], ["Ti", 0.8165, 0.1973, 0.4724], ["O", 0.3805, 0.2465, 0.8943], ["O", 0.6511, 0.1781, 0.4994], ["O", 0.9985, 0.8892, 0.3824], ["O", 0.576, 0.74, 0.8186], ["Ta", 0.5689, 0.2863, 0.5113], ["O", 0.2759, 0.7736, 0.6969], ["Ta", 0.4607, 0.4726, 0.6674], ["O", 0.1, 0.854, 0.7248], ["O", 0.3525, 0.4439, 0.327], ["O", 0.1451, 0.5384, 0.6151], ["Ti", 0.4814, 0.3989, 0.856], ["O", 0.5608, 0.4465, 0.2768], ["O", 0.9019, 0.6398, 0.8734], ["O", 0.3514, 0.2861, 0.6924], ["O", 0.8713, 0.5731, 0.257], ["O", 0.1581, 0.5265, 0.3216], ["O", 0.0231, 0.311, 0.6975], ["O", 0.836, 0.6202, 0.3809], ["O", 0.7783, 0.0497, 0.528], ["Ta", 0.1511, 0.503, 0.4708], ["O", 0.8253, 0.1689, 0.2139], ["Ta", 0.192, 0.7732, 0.7597], ["O", 0.2728, 0.8456, 0.6014], ["O", 0.548, 0.9344, 0.6363], ["O", 0.6973, 0.8679, 0.9111], ["H", 0.6991, 0.7692, 0.2032], ["H", 0.7771, 0.1268, 0.2442], ["H", 0.8819, 0.2671, 0.2213], ["H", 0.187, 0.5652, 0.2297], ["H", 0.3423, 0.1482, 0.8882], ["H", 0.3115, 0.7206, 0.8709], ["H", 0.8531, 0.6415, 0.9023], ["H", 0.7727, 0.03, 0.905]]}, "structure_after_r2scan": {"lattice_angstrom": [[11.0, 0.0, 0.0], [-5.5, 9.526, 0.0], [0.0, 0.0, 27.222]], "sites_fractional": [["Mo", 0.1908, 0.6877, 0.0572], ["S", 0.8573, 0.354, 0.9992], ["S", 0.8578, 0.3544, 0.1142], ["Mo", 0.3575, 0.0215, 0.0576], ["S", 0.025, 0.6884, 0.9996], ["S", 0.0238, 0.6866, 0.1147], ["Mo", 0.1906, 0.188, 0.0571], ["S", 0.8615, 0.8553, 0.9999], ["S", 0.8576, 0.8547, 0.1138], ["Mo", 0.3569, 0.5207, 0.0558], ["S", 0.0243, 0.1873, 0.9993], ["S", 0.0234, 0.1877, 0.1143], ["Mo", 0.5238, 0.8554, 0.0563], ["S", 0.1897, 0.5213, 0.9991], ["S", 0.1915, 0.5203, 0.1138], ["Mo", 0.5243, 0.355, 0.0564], ["S", 0.1913, 0.0213, 0.0], ["S", 0.1912, 0.0221, 0.1149], ["Mo", 0.6922, 0.6881, 0.056], ["S", 0.356, 0.353, 0.9992], ["S", 0.3581, 0.3558, 0.1139], ["Mo", 0.8574, 0.021, 0.0567], ["S", 0.5246, 0.6892, 0.9986], ["S", 0.5241, 0.6876, 0.1128], ["Mo", 0.691, 0.1878, 0.0569], ["S", 0.3557, 0.8555, 0.0001], ["S", 0.358, 0.8542, 0.1147], ["Mo", 0.8577, 0.5209, 0.0566], ["S", 0.5235, 0.1868, 0.9994], ["S", 0.5253, 0.1894, 0.1143], ["Mo", 0.0254, 0.8545, 0.0575], ["S", 0.6918, 0.5209, 0.9987], ["S", 0.6911, 0.5212, 0.1135], ["Mo", 0.0239, 0.354, 0.0566], ["S", 0.6906, 0.0216, 0.9998], ["S", 0.69, 0.0204, 0.114], ["O", 0.2206, 0.643, 0.5178], ["Ti", 0.7023, 0.5642, 0.43], ["O", 0.3116, 0.6926, 0.7852], ["Ti", 0.8069, 0.8056, 0.367], ["Ta", 0.2177, 0.0149, 0.5812], ["O", 0.8442, 0.39, 0.6364], ["Ti", 0.2933, 0.3164, 0.5442], ["O", 0.4261, 0.2, 0.4532], ["O", 0.5425, 0.7943, 0.7227], ["O", 0.7743, 0.0527, 0.6945], ["Ti", 0.7115, 0.6044, 0.2583], ["Ta", 0.448, 0.6506, 0.7669], ["O", 0.0302, 0.6092, 0.7797], ["O", 0.0996, 0.5811, 0.2291], ["Ta", 0.38, 0.928, 0.6623], ["O", 0.6619, 0.3711, 0.5687], ["O", 0.5744, 0.1112, 0.8193], ["O", 0.9637, 0.2262, 0.5947], ["O", 0.6169, 0.4724, 0.6499], ["O", 0.6227, 0.3298, 0.3453], ["O", 0.3878, 0.2295, 0.7859], ["O", 0.1121, 0.2145, 0.7725], ["O", 0.3423, 0.1849, 0.3523], ["O", 0.8796, 0.6466, 0.6651], ["O", 0.541, 0.4856, 0.3939], ["Ta", 0.5661, 0.6084, 0.5639], ["O", 0.5858, 0.7502, 0.5247], ["O", 0.0641, 0.7039, 0.3354], ["Ti", 0.911, 0.0535, 0.5668], ["O", 0.3204, 0.4944, 0.7189], ["Ti", 0.7451, 0.5862, 0.7174], ["O", 0.0099, 0.0362, 0.6989], ["Ti", 0.9485, 0.1447, 0.7277], ["Ti", 0.7907, 0.5069, 0.6113], ["O", 0.5588, 0.5556, 0.7291], ["O", 0.2119, 0.3839, 0.5075], ["O", 0.7362, 0.9202, 0.3647], ["Ti", 0.3017, 0.5645, 0.3544], ["O", 0.372, 0.1809, 0.5458], ["O", 0.4996, 0.5292, 0.9012], ["O", 0.8904, 0.9021, 0.5193], ["O", 0.7215, 0.7467, 0.4353], ["O", 0.7455, 0.4404, 0.7471], ["O", 0.9625, 0.6213, 0.5689], ["O", 0.4889, 0.4467, 0.5196], ["O", 0.8417, 0.1203, 0.7862], ["O", 0.6952, 0.6948, 0.2055], ["O", 0.6541, 0.0607, 0.3156], ["Ta", 0.0435, 0.7474, 0.4018], ["Ta", 0.7659, 0.1814, 0.8327], ["Ti", 0.1472, 0.6651, 0.5753], ["O", 0.4357, 0.0302, 0.7245], ["O", 0.2616, 0.5067, 0.4187], ["O", 0.4404, 0.8039, 0.8975], ["Ti", 0.9443, 0.7674, 0.5277], ["Ta", 0.4695, 0.3739, 0.3364], ["O", 0.8745, 0.3619, 0.3071], ["O", 0.5794, 0.9008, 0.4407], ["O", 0.9641, 0.3578, 0.4883], ["O", 0.8621, 0.0689, 0.4465], ["Ta", 0.556, 0.7227, 0.8913], ["Ti", 0.9748, 0.8616, 0.6801], ["O", 0.1342, 0.1353, 0.5654], ["O", 0.7948, 0.2469, 0.4074], ["O", 0.833, 0.6868, 0.7724], ["Ta", 0.0039, 0.5526, 0.2897], ["Ta", 0.7242, 0.8981, 0.4752], ["O", 0.3432, 0.0701, 0.6363], ["O", 0.8554, 0.3739, 0.8338], ["O", 0.0444, 0.9079, 0.6168], ["O", 0.736, 0.7163, 0.3084], ["O", 0.7966, 0.9299, 0.6099], ["O", 0.1375, 0.8808, 0.5287], ["O", 0.9282, 0.707, 0.4668], ["O", 0.0787, 0.6017, 0.4288], ["O", 0.4321, 0.7547, 0.3503], ["O", 0.7507, 0.649, 0.5657], ["O", 0.7793, 0.1112, 0.8927], ["Ti", 0.9925, 0.3627, 0.6365], ["O", 0.5424, 0.6704, 0.6304], ["Ta", 0.2929, 0.3164, 0.7554], ["O", 0.3783, 0.4556, 0.8079], ["O", 0.3691, 0.4365, 0.5988], ["O", 0.2677, 0.9141, 0.8055], ["O", 0.5159, 0.0641, 0.3847], ["Ta", 0.8395, 0.54, 0.8097], ["Ti", 0.5702, 0.9219, 0.3704], ["O", 0.7781, 0.7933, 0.6932], ["Ti", 0.4179, 0.0781, 0.7859], ["Ta", 0.6748, 0.8779, 0.6668], ["O", 0.2213, 0.9034, 0.4149], ["O", 0.6971, 0.4328, 0.4699], ["Ti", 0.3687, 0.0845, 0.4025], ["Ta", 0.7188, 0.2336, 0.3458], ["O", 0.646, 0.4492, 0.8372], ["Ti", 0.81, 0.1953, 0.4712], ["O", 0.3947, 0.2264, 0.8855], ["O", 0.6424, 0.175, 0.4979], ["O", 0.9881, 0.888, 0.3808], ["O", 0.5712, 0.724, 0.8223], ["Ta", 0.5629, 0.2852, 0.5099], ["O", 0.2683, 0.7554, 0.6951], ["Ta", 0.4532, 0.4761, 0.6667], ["O", 0.1048, 0.8523, 0.7202], ["O", 0.3486, 0.4481, 0.3248], ["O", 0.1398, 0.5321, 0.6142], ["Ti", 0.4755, 0.3966, 0.8554], ["O", 0.551, 0.4387, 0.2732], ["O", 0.9112, 0.6546, 0.8663], ["O", 0.3376, 0.2881, 0.689], ["O", 0.8641, 0.5796, 0.2587], ["O", 0.1497, 0.5255, 0.3214], ["O", 0.0212, 0.3121, 0.6966], ["O", 0.8275, 0.6198, 0.382], ["O", 0.7709, 0.0497, 0.5277], ["Ta", 0.1445, 0.5037, 0.4694], ["O", 0.8115, 0.075, 0.2265], ["Ta", 0.1876, 0.7643, 0.758], ["O", 0.2596, 0.8401, 0.6017], ["O", 0.5355, 0.9286, 0.6383], ["O", 0.7273, 0.8519, 0.9081], ["H", 0.7219, 0.7928, 0.2041], ["H", 0.7477, 0.0517, 0.2542], ["H", 0.8739, 0.1746, 0.2295], ["H", 0.1836, 0.5747, 0.2268], ["H", 0.4227, 0.1921, 0.9132], ["H", 0.3489, 0.7846, 0.8873], ["H", 0.9054, 0.7271, 0.8843], ["H", 0.7626, 0.0151, 0.9011]]}, "definitions": "The barrier for holes is the channel's valence edge less the insulator's, and that for electrons is the insulator's conduction edge less the channel's. By our own rule, the glass's valence edge passes over one filled level for every 20 anions, which in oxides usually puts it 0.2 to 0.7 eV under the highest, and with nitrogen can put it further. Its conduction edge passes over up to as many empty levels that are spread over fewer than ten atoms.", "run_times": ["r²SCAN and HSE06 on the channel in our DFT code, 2 runs (3 to 12 atoms): 8 to 30 s each on 16 vCPUs (AMD EPYC, Intel Xeon).", "melt, quench and vibrations of the glass with PET-MAD, 6 runs (104 atoms): 1,567 to 2,513 s each on 4 vCPUs (AMD EPYC).", "r²SCAN relaxation of the glass in our DFT code, 6 runs (104 atoms): 155 to 322 s each on 16 vCPUs (AMD EPYC, Intel Xeon).", "levels of the glass in our DFT code, once with HSE06 and twice with dielectric-dependent PBE0, 6 runs (104 atoms): 269 to 443 s each on 16 vCPUs (AMD EPYC, Intel Xeon).", "melt and quench of the film with PET-MAD, 16 runs (129 atoms): 1,943 to 2,705 s each on 4 vCPUs (AMD EPYC).", "relaxation of the sheet on the film with PET-MAD and D3, 16 runs (165 atoms): 451 to 727 s each on 4 vCPUs (AMD EPYC).", "r²SCAN+rVV10 relaxation of the stack in our DFT code, 16 runs (165 atoms): 68 to 344 s each on 16 vCPUs (AMD EPYC, Intel Xeon)."]}